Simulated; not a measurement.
{"formula": "Li3Tl3PtO8", "space_group": "R-3m", "property": "refractive index and optical absorption", "method": {"name": "r²SCAN by independent particles, moved to HSE06's gap, without excitons, local fields, phonons or spin–orbit coupling", "program": "dft", "known_error": "In our tests on 54 crystals with direct gaps over 1.2 eV, it missed the refractive index measured below the gap by 3% on average, while Abbe numbers were about a quarter too high, and absorption near the edge was often only half the measured."}, "notes": ["If p, d or f levels of Tl and Pt form a band edge, spin–orbit coupling mixes them, which can brighten a weak or forbidden transition, though not one that parity forbids, and can shrink the spread between polarisations.", "The onsets share the error of HSE06's gap. We have no test on such crystals, and in our tests on nine compounds of Pd, Pt or Ir without moments, none an oxide, fluoride or chloride, HSE06 missed the measured gap by 0.3 eV on average, either way.", "The remaining notes are on the crystal's structure and ground state.", "In our tests on compounds of Rh, Ir, Pd, Pt or Au with oxygen or a halogen, the gap in r²SCAN was typically 30 to 50% narrower than HSE06's, which may itself be too wide.", "With spin–orbit coupling a gap in r²SCAN is usually too narrow, so it needn't be nearer the real one than the gap without."], "caution": "Some of these results are doubtful; see the notes after them.", "structure": {"cell": {"a": 6.588, "c": 14.749}, "sites": [["Li", "9d", 0.5, 0, 0.5], ["Tl", "9e", 0.5, 0, 0], ["Pt", "3a", 0, 0, 0], ["O", "6c", 0, 0, 0.2491], ["O", "18h", 0.146, 0.854, 0.0762]], "relaxed_in": "r²SCAN", "starting_structure": "a guess, made by putting other elements into a known structure and scaling its cell"}, "values": {"refractive_index_at_long_wavelengths": 2.33, "electronic_permittivity": 5.41, "refractive_index_at_589_nm": 2.53, "refractive_index_at_589_nm_by_polarisation": {"across c": 2.65, "along c": 2.28}, "birefringence_at_long_wavelengths": 0.268, "birefringence_at_589_nm": 0.371, "abbe_number": null, "onset_of_direct_absorption_at_1_per_μm_eV": 2.23, "onset_above_band_gap_eV": 0.22, "onset_of_direct_absorption_at_10_per_μm_eV": 3.35, "direct_absorption_at_589_nm_per_μm": 0.17, "efficiency_of_an_ideal_solar_cell_0.5_μm_thick_by_direct_absorption_percent": 15.8}, "ground_state": {"method": "r²SCAN", "program": "dft", "energy_above_hull_meV_per_atom": 32, "magnetic_order": "none"}, "notes_on_the_results": {"notes": ["Every transition is moved up by 0.79 eV, which makes the least direct gap 2.01 eV, as in HSE06. That is also its band gap.", "The transition across r²SCAN's least direct gap, at Γ, is forbidden or nearly so: its Kane energy 2|p|²/m is under 0.01 eV. The first transition at that point whose mean Kane energy is 1 eV or more lies 1.26 eV higher.", "Some polarisation reaches 1 per μm at 2.21 eV, and at 2.79 eV all of them do, a spread of 0.58 eV. By axis, it is first reached at 2.21 eV across c and 2.79 eV along c.", "Up to 9 eV, the mean ε₂, smoothed by 0.1 eV, has peaks of 6.3 at 3.9 eV, 5.1 at 4.7 eV and 6.6 at 6.2 eV.", "Light of 589 nm lies above the direct gap, so the index there is the real part of a complex one, which we haven't tested and which can change fast with the wavelength. The mean index rises by 0.1377 from 656 to 486 nm, for an Abbe number of 11.1, which doesn't count, since the crystal absorbs at or near those wavelengths.", "Sunlight (AM1.5G) offers 14.4 mA/cm² above the band gap of 2.01 eV, of which a film 500 nm thick on a mirror, with no reflection at its front, absorbs 10.1. With only the radiative loss of a perfect absorber with that gap, a film's efficiency would be 15.8%.", "Spin–orbit coupling, which is left out, narrows the least direct gap by 0.16 eV, and may move the onsets by as much. The absorption at 589 nm could then be much stronger."]}, "run_times": {"this_property": ["HSE06 single point with band energies (15 atoms, 80 k-points, bands at 2 k-points): 41 s on 16 vCPUs (Intel Xeon).", "r²SCAN single point with independent-particle optics (15 atoms, 108 k-points, 104 bands, k·p interpolation between the k-points): 67 s on 4 vCPUs (Intel Xeon).", "r²SCAN single point with independent-particle optics (15 atoms, 108 k-points, 1 k-point for the optics, 25 empty bands): 11 s on 4 vCPUs (Intel Xeon).", "Together these used 16 vCPU-minutes."]}}